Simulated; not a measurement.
{"formula": "CaPd2Al2", "space_group": "I4/mmm", "property": "plasma frequency and Fermi velocity", "method": {"name": "r²SCAN", "program": "The DFT code and BoltzTraP2 26.3.1", "known_error": "In our tests on 28 metals, its plasma frequencies missed the measured ones by 13% in the median and were mostly too high, most of all in the magnets Fe and FeSn, at 1.7 and 2.6 times the measured."}, "notes": ["BoltzTraP2 interpolated the bands from 1872 irreducible k-points. The sums over the Fermi surface are at 300 K, without spin–orbit coupling. The plasma frequency is Drude's, unscreened. All electrons are taken to have one mean free path λ, which isn't calculated. Correlations that make electrons heavier are left out."], "caution": "The crystal's structure or ground state is in some doubt; see the notes after the results.", "structure": {"cell": {"a": 4.28, "c": 20.642}, "sites": [["Ca", "4e", 0, 0, 0.1269], ["Pd", "4d", 0, 0.5, 0.25], ["Pd", "4e", 0, 0, 0.4308], ["Al", "4c", 0, 0.5, 0], ["Al", "4e", 0, 0, 0.3113]], "relaxed_in": "r²SCAN", "starting_structure": "a calculated one from the Alexandria database"}, "values": {"plasma_frequency_eV": 5.73, "rms_fermi_velocity_1e5_m_per_s": 7.1, "resistivity_times_mean_free_path_1e-16_ohm_m2": 11.2, "lowest_plasma_frequency_eV": 4.2, "highest_plasma_frequency_eV": 6.35, "resistivity_times_mean_free_path_along_best_axis_1e-16_ohm_m2": 9.06, "resistivity_times_mean_free_path_along_worst_axis_1e-16_ohm_m2": 21.4}, "ground_state": {"method": "r²SCAN", "program": "dft", "energy_above_hull_meV_per_atom": 47, "magnetic_order": "none"}, "notes_on_the_results": {"notes": ["The plasma frequency is 6.35 eV in the ab plane and 4.20 along c, with a root mean square of 5.73. On their own k-mesh, these sums have 0.47 states per eV and atom at the Fermi level.", "The resistivity times λ is 9.06 × 10⁻¹⁶ Ω m² in the ab plane and 21.4 along c, with a harmonic mean of 11.2.", "The remaining notes are on the crystal's structure and ground state.", "Another structure of this formula, one from Alexandria in space group P4/nmm, lies 18 meV per atom below the crystal."]}, "run_times": {"this_property": ["r²SCAN single point with band energies (10 atoms, 243 k-points, bands at 60 k-points): 18 s on 4 vCPUs (Intel Xeon).", "r²SCAN single point with band energies, 9 runs (10 atoms, 243 k-points): from 6 s (bands at 108 k-points) to 21 s (bands at 936 k-points) on 16 vCPUs (AMD EPYC), summing to 2.0 min.", "BoltzTraP2, band interpolation and Boltzmann transport, 5 runs (10 atoms, 10 bands): from 9 s (60 irreducible k-points) to 31 s (1,872 irreducible k-points) on 4 vCPUs (Intel Xeon), summing to 77 s.", "Together these used 38 vCPU-minutes."]}}